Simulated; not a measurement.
{"formula": "C2H8BiGeNS4", "space_group": "P2_1", "property": "vacancy", "of": {"defect": "N vacancy", "charge": 0}, "method": {"name": "r²SCAN+rVV10 supercell, relaxed in a fixed cell", "program": "dft", "known_error": "In 25 pure metals the vacancy's energy was 0.3 eV from the measured one on average and up to 1.1 eV off, and five vacancies other than O's in compounds with a gap were 0.2 to 1.1 eV too low; no alloy or metallic compound was checked, and of magnetic compounds only two oxides, whose O vacancies were 0.3 and 0.9 eV too high."}, "notes": ["Only the neutral defect was calculated, though in a crystal with a gap a charged one may cost less.", "The values leave out spin–orbit coupling.", "The remaining notes are on the crystal's structure and ground state.", "Without spin–orbit coupling, the gap in r²SCAN+rVV10 of a compound of Pb, Bi or Po can be far wider than the real one, as it is in PbTe and Bi₂Te₃.", "With spin–orbit coupling a gap in r²SCAN+rVV10 is usually too narrow, so it needn't be nearer the real one than the gap without."], "structure": {"cell": {"a": 6.663, "b": 6.853, "c": 10.616, "beta": 106.26}, "sites": [["N", "2a", 0.1873, -0.0084, 0.3591], ["H", "2a", -0.0143, 0.1968, 0.4054], ["H", "2a", 0.033, 0.4556, 0.5349], ["H", "2a", 0.1404, 0.5113, 0.7052], ["H", "2a", 0.1743, 0.8492, 0.3222], ["H", "2a", 0.2176, 0.0811, 0.2882], ["H", "2a", 0.3656, 0.1456, 0.5241], ["H", "2a", 0.3506, 0.8899, 0.5471], ["H", "2a", 0.5104, -0.0158, 0.4507], ["Bi", "2a", 0.2644, 0.0789, 0.958], ["Ge", "2a", 0.2843, 0.5006, 0.1564], ["C", "2a", 0.0152, 0.5421, 0.617], ["C", "2a", 0.3664, 1.0033, 0.4786], ["S", "2a", 0.073, 0.5396, 0.2798], ["S", "2a", 0.0939, 0.4411, 0.9493], ["S", "2a", 0.4827, 0.2393, 0.1978], ["S", "2a", 0.4888, 0.7587, 0.1698]], "relaxed_in": "r²SCAN+rVV10", "starting_structure": "a calculated one from the Materials Project"}, "values": {"formation_energy_with_its_atom_put_in_its_element_eV": null, "element_as": null, "change_of_net_moment_muB": null}, "ground_state": {"method": "r²SCAN+rVV10", "program": "dft", "energy_above_hull_meV_per_atom": 24, "magnetic_order": "none"}, "notes_on_the_results": {"notes": ["Its energy isn't settled. Of the 97 atoms over 5.0 Å away, it moves 1 by more than the 0.5 Å that is allowed. The largest such move is H's 0.64 Å, so the supercell may be too small for it, or the crystal unstable. In a supercell of 136 atoms that repeats every 12.8 Å, the calculation gave 1.69 eV for the vacancy, against N₂ molecules. The vacancy is set against the supercell relaxed without it, which lies 0.03 eV under the undistorted crystal. A lone vacancy's energy in this crystal may be very different, so nothing here counts as a value. A learned potential (PET-OMat) gave DFT its first guess."]}, "run_times": {"this_property": ["The learned potential PET-OMat, relaxations of a supercell with a vacancy (135 atoms, 1 defect position): 10 min on 16 vCPUs (AMD EPYC).", "r²SCAN+rVV10 relaxation in a fixed cell, 4 runs (4 k-points): from 60 s (135 atoms, 12 steps) to 2.0 min (135 atoms, 19 steps) on 16 vCPUs, summing to 6.4 min.", "r²SCAN+rVV10 single point, 10 runs: from 14 s (34 atoms, 48 k-points) to 2.9 min (135 atoms, 4 k-points, spin-polarised) on 16 vCPUs, summing to 9.9 min.", "r²SCAN+rVV10 single point (34 atoms, 16 k-points): 18 s on 4 vCPUs (AMD EPYC).", "Together these used 7.1 vCPU-hours.", "Its runs, timed or not, include those on the perfect crystal, but not any shared ones behind its element's energy."]}}